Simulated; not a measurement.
{"material": "I4₁/amd Zr₉S₂(101) on Fm-3m Ag(110)", "family": "joints between two conductors", "design": {"substrate": "Ag", "film": "Zr9S2", "fit": 1}, "method": "One abrupt interface between two stoichiometric slabs in vacuum, at 0 K, with the film strained to the substrate. Indices are on the axes of each space group's standard setting. Each crystal was relaxed beforehand in r²SCAN+rVV10 in VASP. The learned potential PET-MAD ranked its faces and endings, and with D3 chose the arrangement, and but for magnetic metals and some other magnets set the film's thinning and inner displacements and each slab's far face, which DFT holds as they are. r²SCAN+rVV10 in our DFT code (PAW, 480 eV, dipole correction) relaxed up to 6 Å on each side of the interface, and the same atoms of each slab alone, for up to three pairs of endings. The values are those of the pair with the highest work of separation less the cost of its two cuts, which is the potential's less what the bare slabs gain in DFT.", "check_against_measurements": {"summary": "The works were compared with published values for 30 pairs. The 6 pairs of solid elements, whose values rest on estimated surface energies, were 0.27 J/m² off (root mean square), but the 24 of a metal on a carbide, nitride or boride, mostly measured as liquid drops and then raised by 28% (the median by which the solid metals' calculated surface energies exceed their liquids' measured surface tensions), were 1.3 J/m² too high on average, and their differences hardly beat predicting none (1.15 against 1.26 J/m²). The work functions of 41 faces, nearly all of elements, were 0.31 eV off, and 0.11 eV too low on average. Works between other compounds, and the distance, are unchecked. About a fifth of the library was added after this comparison: most of its magnets, ordered alloys and semimetals, every crystal of over 24 atoms, and those with Pr, Nd or a noble gas.", "properties": {"work of separation": {"bar": "missed, with an error in a change of 1.18 J/m², against a bar of 0.45 and 1.44 for predicting no change", "least_change_taken_as_resolved": "1.45 J/m²"}, "contact potential": {"bar": "missed, with an error in a change of 0.41 eV, against a bar of 0.30 and 0.82 for predicting no change", "least_change_taken_as_resolved": "0.45 eV"}}}, "warnings": ["Only those faces of Zr₉S₂ that have small cells were tried, so it may have one of lower energy.", "Nothing tests how far the two crystals would react in time, or whether this interface could be grown. Other faces, endings or oxygen contents can give very different values."], "caution": "Some of these results are doubtful; see the notes after them.", "substrate": {"formula": "Ag", "space_group": "Fm-3m", "lattice_lengths_A": [4.083, 4.083, 4.083], "face": "(110)", "cells_in_the_ending": 1, "outer_planes_before_relaxing": "Ag, Ag at 1.4 Å, Ag at 2.9 Å", "bare_work_function_eV": 4.27}, "film": {"formula": "Zr9S2", "space_group": "I4_1/amd", "lattice_lengths_A": [9.785, 9.785, 19.189], "face": "(101)", "cells_in_the_ending": 1, "outer_planes_before_relaxing": "Zr₄, Zr at 0.6 Å, Zr₂S₂ at 1.4 Å, Zr₃ at 1.7 Å (the cut goes through a plane of Zr₅, and leaves it partly filled, with Zr₄)", "on_the_relaxed_bare_face": "each element's outermost atom lies at a depth of 0.0 Å for Zr and 1.4 Å for S", "note": "The lattice lengths are the unstrained crystal's, and the bare levels the strained film's.", "bare_work_function_eV": 3.44}, "fit": "1 cell of Zr₉S₂(101) on 9 of Ag(110), with [010] along [3-3-2], in 106.1 Å² and 160 atoms; the film is strained by +3.6% and −2.8% in the plane and −0.1% along its normal", "values": {"work_of_separation_J_per_m2": 2.75, "shortest_distance_across_A": 2.67, "contact_potential_eV": -0.83}, "standard_errors": {}, "definitions": {"work_of_separation_J_per_m2": "The energy to part the interface into two relaxed slabs, with the film still strained.", "shortest_distance_across_A": "The shortest distance between an atom of the substrate and one of the film.", "contact_potential_eV": "The film's work function less the substrate's, on the bare faces that join."}, "search": ["the learned potential PET-MAD, with D3's dispersion, relaxed 30 placings of 3 pairs of endings, and has a work of separation of 2.89 J/m² for this one", "Zr₉S₂ ends, before relaxing and in one cell of its face, in Zr₄, Zr at 0.6 Å, Zr₂S₂ at 1.4 Å, Zr₃ at 1.7 Å (the cut goes through a plane of Zr₅, and leaves it partly filled, with Zr₄)"], "other_endings": ["in the same DFT with Zr₉S₂ ending in Zr₂, Zr₃S₂ at 0.7 Å, Zr₂ at 1.5 Å, Zr₃S₂ at 2.3 Å (the cut goes through a plane of Zr₅, and leaves it partly filled, with Zr₂), which ranks 0.45 J/m² behind: contact potential −0.77 eV and work of separation 2.35 J/m², with a bare work function of 3.50 eV for Zr₉S₂ and Zr–Ag nearest across (its joined cell's furthest atom, of Ag, moved 2.19 Å; less sure, for a rearranged joined cell)", "in the same DFT with Zr₉S₂ ending in Zr, Zr₃S₂ at 0.5 Å, Zr₂ at 1.3 Å, Zr₃S₂ at 2.1 Å (the cut goes through a plane of Zr₂, and leaves it partly filled, with Zr), which ranks 0.60 J/m² behind: contact potential −0.79 eV and work of separation 2.16 J/m², with a bare work function of 3.47 eV for Zr₉S₂ and Zr–Ag nearest across (its joined cell's furthest atom, of Ag, moved 2.07 Å; less sure, for a rearranged joined cell)"], "bonding": "shortest distance across 2.67 Å (Zr–Ag, the film's atom first); contacts within 1.17 times their covalent radii and 0.7 Å of both atoms' shortest: Zr–Ag 39.6 per nm² at 2.67–3.55 Å", "structure": {"cell_A": [[8.661, 4.083, 0.0], [-8.661, 8.165, 0.0], [0.0, 0.0, 43.2]], "symbols": "Ag Ag Ag Ag Ag Ag Ag Ag Ag Ag Ag Ag Ag Ag Ag Ag Ag Ag Ag Ag Ag Ag Ag Ag Ag Ag Ag Ag Ag Ag Ag Ag Ag Ag Ag Ag Ag Ag Ag Ag Ag Ag Ag Ag Ag Ag Ag Ag Ag Ag Ag Ag Ag Ag Ag Ag Ag Ag Ag Ag Ag Ag Ag Ag Ag Ag Ag Ag Ag Ag Ag Ag Zr S S Zr Zr Zr Zr Zr Zr Zr Zr S S Zr Zr Zr Zr Zr Zr Zr Zr S S Zr Zr Zr Zr Zr Zr Zr Zr Zr Zr Zr Zr S S Zr Zr Zr Zr Zr Zr Zr Zr S S Zr Zr Zr Zr Zr Zr Zr Zr S S Zr Zr Zr Zr Zr Zr Zr Zr S S Zr Zr Zr Zr Zr Zr Zr Zr Zr Zr Zr Zr S S Zr Zr Zr Zr Zr Zr Zr", "substrate_atoms": 72, "positions_from_the_learned_potential_A": [[4.33, 2.04, 7.61], [-5.77, 8.17, 8.93], [-4.33, 10.21, 10.43], [-5.77, 8.17, 11.86], [4.32, 2.05, 13.35], [-5.72, 8.22, 14.77], [4.25, 2.25, 16.46], [-5.99, 8.15, 17.54], [-1.44, 6.12, 7.61], [-2.88, 4.08, 8.93], [-1.44, 6.12, 10.43], [-2.89, 4.08, 11.86], [-1.46, 6.15, 13.26], [-2.91, 4.04, 14.71], [-1.46, 5.98, 16.01], [-2.79, 3.73, 17.54], [-1.44, 10.21, 7.61], [-2.88, 8.17, 8.93], [-1.44, 10.21, 10.43], [-2.89, 8.17, 11.86], [-1.46, 10.2, 13.32], [-2.87, 8.29, 14.95], [-1.56, 10.31, 16.46], [-4.12, 6.39, 16.61], [1.44, 2.04, 7.61], [-8.66, 8.17, 8.93], [1.45, 2.04, 10.43], [0.0, 0.0, 11.86], [1.45, 2.03, 13.3], [0.01, 12.19, 14.73], [1.39, 2.07, 16.19], [8.59, 4.14, 17.65], [1.44, 6.12, 7.61], [0.0, 4.08, 8.93], [1.45, 6.12, 10.43], [0.0, 4.08, 11.86], [1.43, 6.12, 13.31], [-0.01, 4.03, 14.69], [1.48, 6.31, 16.15], [0.26, 4.29, 17.52], [1.44, 10.21, 7.61], [0.0, 8.17, 8.93], [1.45, 10.21, 10.43], [0.0, 8.17, 11.86], [1.47, 10.23, 13.24], [-0.03, 8.2, 14.69], [1.48, 10.17, 15.98], [-0.44, 7.97, 17.48], [4.33, 6.12, 7.61], [2.89, 4.08, 8.93], [4.33, 6.12, 10.43], [2.89, 4.08, 11.86], [4.32, 6.08, 13.28], [2.82, 4.09, 14.83], [4.39, 6.01, 16.09], [1.92, 7.31, 19.6], [-4.33, 6.12, 7.61], [2.89, 8.17, 8.93], [-4.33, 6.12, 10.43], [2.89, 8.17, 11.86], [-4.29, 6.2, 13.42], [2.94, 8.19, 14.66], [3.2, 8.24, 17.44], [1.18, 9.85, 18.58], [-1.44, 2.04, 7.61], [5.78, 4.08, 8.93], [-1.44, 2.04, 10.43], [5.77, 4.08, 11.86], [-1.45, 2.0, 13.3], [5.76, 3.99, 14.78], [-1.44, 1.88, 16.16], [3.02, 5.3, 18.27], [-2.4, 6.45, 35.59], [-1.0, 8.61, 35.5], [-4.93, 6.81, 35.51], [-3.58, 9.14, 35.42], [2.55, 2.99, 35.08], [5.33, 4.27, 35.07], [0.67, 6.78, 34.67], [3.91, 8.41, 34.65], [-6.51, 8.4, 34.07], [-1.06, 10.88, 34.06], [-0.5, 1.82, 33.84], [5.51, 6.6, 33.76], [0.81, 4.38, 33.72], [-1.76, 4.81, 33.3], [3.21, 5.41, 33.2], [4.55, 2.24, 32.9], [-4.18, 6.79, 32.9], [-1.51, 8.01, 32.89], [1.82, 8.63, 32.61], [6.05, 4.8, 31.92], [1.7, 2.77, 31.89], [-5.74, 8.63, 31.57], [-1.75, 10.49, 31.56], [4.55, 7.77, 31.53], [0.66, 5.95, 31.53], [-8.3, 8.01, 31.4], [-0.82, 2.65, 30.39], [-2.33, 6.19, 30.39], [-5.72, 6.32, 30.31], [-0.13, 8.91, 30.29], [-3.53, 9.04, 30.21], [3.63, 4.42, 30.2], [2.45, 7.21, 29.31], [6.97, 3.4, 29.06], [2.09, 1.13, 29.06], [-0.13, 6.61, 29.02], [-4.09, 4.75, 29.03], [5.42, 6.36, 28.73], [1.07, 4.29, 28.74], [1.05, 10.56, 28.03], [-1.73, 8.43, 27.68], [-4.33, 7.23, 27.67], [-1.75, 4.85, 27.67], [-0.43, 1.71, 27.42], [4.53, 2.34, 27.22], [5.92, 4.6, 26.84], [1.96, 2.75, 26.85], [3.29, 5.2, 26.77], [0.72, 7.06, 26.54], [3.7, 8.48, 26.53], [-1.03, 10.99, 25.96], [-6.61, 8.45, 25.94], [0.31, 4.23, 25.35], [-2.68, 2.8, 25.35], [-2.26, 6.08, 25.12], [-4.9, 6.68, 25.04], [-0.94, 8.53, 25.04], [-3.51, 8.94, 24.67], [1.45, 9.57, 24.47], [2.77, 6.41, 24.19], [2.79, 2.85, 24.24], [5.35, 4.03, 24.21], [-0.02, 0.7, 23.77], [-4.38, 4.88, 23.22], [-0.04, 6.97, 23.14], [1.19, 4.68, 22.85], [5.01, 6.5, 22.78], [-5.89, 7.8, 22.8], [-1.04, 10.19, 22.84], [-1.43, 3.96, 22.54], [-2.69, 6.81, 21.77], [-4.0, 10.28, 21.68], [1.3, 2.35, 21.62], [6.58, 4.87, 21.51], [3.39, 4.84, 21.33], [1.79, 9.05, 21.69], [-8.11, 7.74, 20.48], [-3.7, 3.49, 20.31], [0.4, 5.12, 20.34], [-1.89, 10.69, 20.32], [-5.64, 8.8, 20.4], [-5.0, 6.34, 19.81], [-0.7, 8.44, 20.31], [-0.84, 2.42, 19.38], [5.63, 4.1, 18.66], [2.52, 2.67, 18.94], [-3.31, 8.93, 18.76], [-2.09, 6.0, 18.95]], "relaxed_positions_A": [[4.33, 2.04, 7.61], [-5.77, 8.17, 8.93], [-4.33, 10.21, 10.43], [-5.77, 8.17, 11.86], [4.37, 2.05, 13.32], [-5.73, 8.25, 14.73], [4.28, 2.2, 16.45], [-6.05, 8.16, 17.53], [-1.44, 6.12, 7.61], [-2.88, 4.08, 8.93], [-1.44, 6.12, 10.43], [-2.89, 4.08, 11.86], [-1.45, 6.15, 13.23], [-2.9, 4.04, 14.71], [-1.51, 6.07, 15.97], [-2.85, 3.79, 17.55], [-1.44, 10.21, 7.61], [-2.88, 8.17, 8.93], [-1.44, 10.21, 10.43], [-2.89, 8.17, 11.86], [-1.41, 10.18, 13.34], [-2.89, 8.29, 14.88], [-1.46, 9.91, 16.73], [-4.23, 6.35, 16.5], [1.44, 2.04, 7.61], [-8.66, 8.17, 8.93], [1.45, 2.04, 10.43], [0.0, 0.0, 11.86], [1.45, 2.04, 13.29], [0.03, 12.22, 14.72], [1.39, 2.12, 16.2], [8.48, 4.1, 17.6], [1.44, 6.12, 7.61], [0.0, 4.08, 8.93], [1.45, 6.12, 10.43], [0.0, 4.08, 11.86], [1.45, 6.12, 13.23], [0.01, 4.07, 14.68], [1.64, 6.12, 15.95], [0.16, 4.39, 17.52], [1.44, 10.21, 7.61], [0.0, 8.17, 8.93], [1.45, 10.21, 10.43], [0.0, 8.17, 11.86], [1.46, 10.21, 13.23], [0.0, 8.16, 14.77], [1.5, 10.18, 15.95], [0.09, 7.47, 17.7], [4.33, 6.12, 7.61], [2.89, 4.08, 8.93], [4.33, 6.12, 10.43], [2.89, 4.08, 11.86], [4.35, 6.07, 13.3], [2.93, 4.01, 14.74], [4.45, 5.92, 16.13], [2.14, 7.38, 19.87], [-4.33, 6.12, 7.61], [2.89, 8.17, 8.93], [-4.33, 6.12, 10.43], [2.89, 8.17, 11.86], [-4.29, 6.18, 13.39], [2.97, 8.18, 14.67], [3.1, 8.21, 17.47], [1.07, 9.89, 18.53], [-1.44, 2.04, 7.61], [5.78, 4.08, 8.93], [-1.44, 2.04, 10.43], [5.77, 4.08, 11.86], [-1.45, 1.99, 13.31], [5.89, 3.89, 14.91], [-1.41, 1.99, 16.16], [2.94, 5.38, 18.33], [-2.43, 6.47, 35.64], [-1.03, 8.64, 35.54], [-4.96, 6.84, 35.55], [-3.61, 9.16, 35.46], [2.52, 3.02, 35.12], [5.3, 4.29, 35.11], [0.64, 6.81, 34.72], [3.88, 8.44, 34.7], [-6.54, 8.43, 34.12], [-1.09, 10.91, 34.11], [-0.54, 1.85, 33.88], [5.48, 6.63, 33.8], [0.78, 4.41, 33.76], [-1.79, 4.84, 33.34], [3.18, 5.44, 33.24], [4.52, 2.27, 32.94], [-4.21, 6.82, 32.94], [-1.54, 8.04, 32.93], [1.79, 8.65, 32.65], [6.02, 4.83, 31.96], [1.66, 2.8, 31.94], [-5.77, 8.66, 31.62], [-1.79, 10.52, 31.61], [4.52, 7.8, 31.58], [0.63, 5.98, 31.58], [-8.33, 8.03, 31.45], [-0.85, 2.68, 30.43], [-2.36, 6.22, 30.43], [-5.75, 6.35, 30.35], [-0.16, 8.93, 30.33], [-3.56, 9.07, 30.25], [3.6, 4.44, 30.25], [2.42, 7.24, 29.35], [6.94, 3.42, 29.1], [2.06, 1.16, 29.1], [-0.16, 6.63, 29.07], [-4.12, 4.78, 29.07], [5.39, 6.38, 28.77], [1.04, 4.32, 28.78], [1.02, 10.59, 28.07], [-1.76, 8.46, 27.72], [-4.36, 7.26, 27.72], [-1.78, 4.88, 27.71], [-0.46, 1.74, 27.46], [4.5, 2.37, 27.26], [5.89, 4.63, 26.89], [1.93, 2.77, 26.89], [3.25, 5.23, 26.82], [0.68, 7.08, 26.58], [3.67, 8.51, 26.58], [-1.06, 11.02, 26.0], [-6.64, 8.48, 25.98], [0.28, 4.25, 25.4], [-2.71, 2.83, 25.4], [-2.29, 6.11, 25.16], [-4.93, 6.71, 25.09], [-0.97, 8.56, 25.08], [-3.54, 8.96, 24.72], [1.42, 9.59, 24.51], [2.73, 6.46, 24.22], [2.71, 2.85, 24.26], [5.32, 4.07, 24.25], [-0.03, 0.74, 23.81], [-4.43, 4.96, 23.22], [-0.1, 7.04, 23.15], [1.14, 4.76, 22.86], [4.97, 6.57, 22.84], [-5.97, 7.89, 22.86], [-1.1, 10.26, 22.88], [-1.45, 4.04, 22.63], [-2.7, 6.77, 21.68], [-4.08, 10.39, 21.73], [1.21, 2.44, 21.6], [6.57, 5.0, 21.56], [3.34, 4.94, 21.38], [1.66, 9.21, 21.76], [-8.17, 7.81, 20.45], [-3.56, 3.65, 20.36], [0.24, 5.28, 20.34], [-1.94, 10.8, 20.42], [-5.7, 8.87, 20.5], [-5.15, 6.38, 19.81], [-0.74, 8.53, 20.25], [-0.83, 2.44, 19.31], [5.55, 4.15, 18.71], [2.49, 2.71, 18.94], [-3.48, 9.03, 18.86], [-2.27, 6.22, 18.79]], "largest_force_eV_per_A": 0.074}, "notes_on_the_results": {"warnings": ["The joined cell has rearranged, moving an atom of Ag in Ag by 4.1 Å, and another search could end elsewhere."]}, "run_times": ["structure search with the learned potential PET-MAD and D3 (160 atoms): 592 s on 16 vCPUs (AMD EPYC).", "r²SCAN+rVV10 relaxation of a slab in our DFT code, 7 runs (72 to 160 atoms): 35 to 735 s each on 16 vCPUs (AMD EPYC, Intel Xeon).", "r²SCAN+rVV10 single point of a slab in our DFT code, 3 runs (160 atoms): 319 to 510 s each on 60 vCPUs (Intel Xeon).", "r²SCAN+rVV10 single point of a slab in our DFT code, 4 runs (72 to 88 atoms): 50 to 167 s each on 16 vCPUs (AMD EPYC)."]}